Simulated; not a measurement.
{"formula": "Sc6InAl3", "space_group": "P2_1/m", "property": "altermagnetism and spin splitting", "method": {"name": "r²SCAN", "program": "dft", "known_error": "Its classing of a given order agreed with a second analysis for all 137 antiferromagnets in our tests, so it is as sure as the calculated order and structure."}, "caution": "The crystal's structure or ground state is in some doubt; see the notes after the results.", "values": {"is_altermagnet": false, "largest_spin_moment_within_a_sphere_μB": 0.32}, "structure": {"cell": {"a": 8.612, "b": 4.84, "c": 10.522, "beta": 106.52}, "sites": [["Sc", "2e", 0.0472, 0.25, 0.4157], ["Sc", "2e", 0.2372, 0.25, 0.9954], ["Sc", "2e", 0.3641, 0.25, 0.3219], ["Sc", "2e", 0.405, 0.25, 0.6118], ["Sc", "2e", 0.6742, 0.25, 0.2108], ["Sc", "2e", 0.8489, 0.25, 0.8188], ["In", "2e", 0.5483, 0.25, 0.8973], ["Al", "2e", 0.1183, 0.25, 0.7083], ["Al", "2e", 0.7268, 0.25, 0.5249], ["Al", "2e", 0.9678, 0.25, 0.1199]], "relaxed_in": "r²SCAN", "starting_structure": "a calculated one from the Alexandria database"}, "ground_state": {"method": "r²SCAN", "program": "dft", "energy_above_hull_meV_per_atom": 48, "magnetic_order": "antiferromagnetic", "kind_of_order_is_decided_in_this_method": false}, "notes_on_the_results": {"notes": ["In the calculated order, spins are parallel out to 4.84 Å, and opposed in all of the Sc3–Sc3 pairs at 8.14 Å and in all at 8.18 Å. An element's sites are numbered as they come in the structure. The real crystal's pattern can be another.", "It isn't an altermagnet, since a translation takes one spin's atoms to the other's, which makes the two spins' bands the same at every k-point. None of the orders that were searched is one.", "The remaining notes are on the crystal's structure and ground state.", "The magnetic order is undecided, since the lowest states are too close to rank with confidence. DFT often gives a metal weak moments that the real one lacks, so this one's may not be real."]}}